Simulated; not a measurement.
{"formula": "SiS2", "space_group": "Ibam", "property": "point defect", "of": {"defect": "S vacancy"}, "method": {"name": "DD-RSH-CAM supercell at one k-point, with the atoms held where r²SCAN+rVV10 left them after a search in PBEsol, and corrected for its size", "program": "VASP 6.6.1, with our DFT code for the band gap and the permittivities, and pydefect 0.10.1 for the correction", "known_error": "Seven anion vacancies' levels were 0.2 eV from measured ones on average."}, "notes": ["Charges from +2 to −2 were calculated, in a supercell of 48 atoms whose images lie 11.0 Å apart. There, at one mean-value k-point, away from Γ, VASP relaxed 14 defect structures with PBEsol, and then, with r²SCAN+rVV10, the best at each charge that the defect held. A relaxation stops, often at its first step in the second functional, once it is predicted to gain under 4 meV more in the first or 8 meV in the second, and that gain is counted. One that runs out of steps may have up to 50 meV left. The size correction (after Kumagai and Oba) uses a static permittivity of 3.7 to 7.7 by axis.", "The remaining notes are on the crystal's structure and ground state.", "The crystal lies 7 meV per atom above another structure of this formula, one from the Materials Project in space group P2_1/c, whose strongest bonds, judged by their lengths, form layers.", "A real form can lie above another if it is made at high pressure or temperature. DFT can also misrank two forms, as r²SCAN puts rutile above anatase, and hcp Co above bcc.", "The gap in r²SCAN+rVV10 is typically 20 to 30% too narrow, by our tests."], "caution": "Some of these results are doubtful; see the notes after them.", "structure": {"cell": {"a": 5.537, "b": 9.543, "c": 5.524}, "sites": [["Si", "4a", 0, 0, 0.25], ["S", "8j", 0.211, 0.1184, 0]], "relaxed_in": "r²SCAN+rVV10", "starting_structure": "a measured one from the Crystallography Open Database"}, "values": {"host_band_gap_eV": 4.91, "stable_charges": [2, 1, 0, -1], "transition_levels": [{"charges": "+2/+1", "above_valence_band_eV": 0.23, "below_conduction_band_eV": 4.68}, {"charges": "+1/0", "above_valence_band_eV": 0.59, "below_conduction_band_eV": 4.32}, {"charges": "0/-1", "above_valence_band_eV": 4.24, "below_conduction_band_eV": 0.67}]}, "ground_state": {"method": "r²SCAN+rVV10", "program": "our DFT code", "energy_above_hull_meV_per_atom": 7, "magnetic_order": "none"}, "notes_on_the_results": {"notes": ["VASP then ran DD-RSH-CAM on five of the defect's structures and on the perfect cell, with the atoms held. Those are the states that were stable in r²SCAN or might become so, and the hybrid hasn't tested any other charge. The valence-band top is the perfect cell's highest level, moved by r²SCAN's step from its k-point to the true top, and the gap of 4.9 eV is DD-RSH-CAM's by our DFT code. DD-RSH-CAM's share of exact exchange falls from 100% at short range to 25% at long range, which is the inverse of the crystal's electronic permittivity, and is half way between at 0.4 Å.", "As the Fermi level rises through the gap, the defect's charge goes from +2 to +1, then 0, then −1. (+2/+1) lies 0.23 eV above the valence-band top and 4.68 eV below the conduction-band bottom. (+1/0) lies 0.59 eV above the valence-band top and 4.32 eV below the conduction-band bottom. (0/−1) lies 4.24 eV above the valence-band top and 0.67 eV below the conduction-band bottom.", "Counting from the valence-band top, the study from r²SCAN+rVV10's energies, in HSE06's gap of 3.8 eV, has (0/−1) at 3.48 eV. That puts (0/−1) 0.36 eV below HSE06's conduction-band bottom.", "At a charge of +2, its 2 nearest Si (at first 2.13 Å away) move about 0.55 Å outwards. At a charge of +1, with one unpaired electron and 36% of the atoms' spin on one S, its 2 nearest Si (at first 2.13 Å away) move about 0.15 Å outwards. At a charge of 0, its 2 nearest Si (at first 2.13 Å away) move by under 0.05 Å on average. At a charge of −1, with one unpaired electron and 82% of the atoms' spin on two Si and two S, its 2 nearest Si (at first 2.13 Å away) move about 0.2 Å inwards.", "At a charge of +1, DD-RSH-CAM leaves a force of 0.9 eV/Å, net of any in the perfect cell, on an atom, so that state might gain up to some tenths of an eV by relaxing.", "That near the valence-band top, and at so high a charge, (+2/+1) may not lie in the gap at all, given the error of the correction for the cell's size. Not every starting structure settled in the search for a distortion that traps an electron at a charge of +2, so a lower state at a charge of +1 may have been missed."]}, "run_times": {"this_property": ["Our DFT code, r²SCAN DFPT permittivity and Born charges with their ground state (6 atoms, 72 k-points, further k-points of its own for the field's response): 10 s on 4 vCPUs (AMD EPYC).", "Our DFT code, RPA@r²SCAN dielectric matrix at one q-point with its ground state (6 atoms, 4 k-points, 1,310 empty bands, 150 eV screening cutoff): 7 s on 16 vCPUs (AMD EPYC).", "Our DFT code, DD-RSH-CAM single point (6 atoms, 32 k-points): 6 s on 16 vCPUs (AMD EPYC).", "Our DFT code, DD-RSH-CAM's screened stand-in single point with band energies (6 atoms, 32 k-points, bands at 2 k-points): 13 s on 16 vCPUs (AMD EPYC).", "Our DFT code, r²SCAN single point, 2 runs (6 atoms): 6 s (72 k-points) and 8 s (245 k-points) on 4 vCPUs (AMD EPYC).", "Our DFT code, r²SCAN single point with band energies, 3 runs (6 atoms): from 6 s (72 k-points, bands at 18 k-points) to 11 s (72 k-points, bands at 97 k-points) on 4 vCPUs (AMD EPYC), summing to 24 s.", "Our DFT code, HSE06 single point with band energies (6 atoms, 32 k-points, bands at 2 k-points): 6 s on 16 vCPUs (AMD EPYC).", "Our DFT code, r²SCAN DFPT Γ-point phonons, permittivity and Born charges with their ground state (6 atoms, 72 k-points, further k-points of its own for the field's response): 10 s on 16 vCPUs (AMD EPYC).", "pydefect, finite-size charge corrections, 24 runs: 2 to 4 s each on 4 vCPUs (AMD EPYC), summing to 58 s.", "Its runs, timed or not, include those on the perfect crystal, and the semilocal search for the defect's structures."]}}